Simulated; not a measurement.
{"formula": "Hf6CN5", "space_group": "C2/m", "property": "Bader charges", "method": {"name": "r²SCAN, with Bader's analysis of the density", "program": "our DFT code", "known_error": "In our tests on over 100 crystals, our DFT code's and VASP's mean charges of an element differed by 0.01 e in the median, and by about 0.3 e at most, in perchlorates, where our DFT code's match a calculation with all the electrons."}, "notes": ["A Bader charge is not an oxidation state: in a salt it's usually smaller, and in an alloy it also counts how the atoms share the space.", "Our own script averages the atoms' charges, and gives any maximum of the density on a bond between two like atoms of a non-metal or metalloid to those atoms.", "Electrons between the atoms, as in an electride, count as an atom's unless the density has a maximum there.", "The values leave out spin–orbit coupling."], "structure": {"cell": {"a": 5.568, "b": 9.648, "c": 5.569, "beta": 109.5}, "sites": [["Hf", "4i", 0.2466, 0, 0.7565], ["Hf", "8j", 0.2462, 0.1638, 0.2484], ["C", "2a", 0, 0, 0], ["N", "2d", 0, 0.5, 0.5], ["N", "4g", 0, 0.3328, 0], ["N", "4h", 0, 0.1662, 0.5]], "relaxed_in": "r²SCAN", "starting_structure": "a calculated one from the Alexandria database"}, "values": {"mean_charges_e": {"Hf": 2.04, "C": -2.32, "N": -1.99}, "mean_basin_volumes_Å3": {"Hf": 11.1, "C": 13.2, "N": 12.3}}, "ground_state": {"method": "r²SCAN", "program": "our DFT code", "energy_above_hull_meV_per_atom": 11, "magnetic_order": "none"}, "run_times": {"this_property": ["Our DFT code, r²SCAN single point with Bader charges (12 atoms, 600 k-points): 16 s on 16 vCPUs (AMD EPYC)."]}}